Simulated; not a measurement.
{"film": "densified amorphous SiO₂", "guest": "Na", "charge": "+1", "method": "Plane-wave PAW DFT in our DFT code, at Γ, in fixed periodic cells with one added atom of the guest. Many starts were proposed by a learned potential, and r²SCAN found every structure here, with a cutoff of 330 eV, coarse grids and a held total spin. Energies are single points at those structures, with a free spin and the program's search for lower electronic states, in r²SCAN, r²SCAN+rVV10 and PBEsol at 570 eV, and in HSE06 and DD-PBE0 at 510 eV. (The cutoffs are smooth, and the program's warnings quote their upper ends, 10% higher.) Another method may prefer another site, spin or path than r²SCAN's. DD-PBE0 is PBE0 with 1/ε∞ of exact exchange, here 0.43. A full shell with a wide gap was tested for a magnetic state only in r²SCAN. There is no spin–orbit coupling, and no thermal or zero-point term. A cell's highest filled and lowest empty Kohn–Sham levels are given where they lie at the guest, shifted for its images, which can put them outside the gap.", "cells": "The film is modelled by 5 periodic cells, with no surface, which were chosen from 12 for a low energy and a wide gap. Each was built from chosen groups, with no dangling bond, by Wooten, Winer and Weaire's bond switching on our own rough springs, at a chosen 2.7 g/cm³, so its chemistry is assumed, and a deposited film has more defects. The learned potential PET-MAD-S 1.6 then relaxed each, with or without a brief anneal, and kept whichever of 40 or more local disturbances lowered it, and r²SCAN+rVV10 relaxed it to zero stress. This record uses 2 of them.", "check_against_measurements": "This film and charge haven't been checked. In the method's main check, which it missed, singly charged ions' barriers in SiO₂ and As₂Se₃ were about a quarter too low. Six looser comparisons were from 56% too low to 31% too high, and four disputed or doubtful measurements were missed by factors of 2 to 9.", "known_errors": "Cells' barriers scatter by a median 21% of their mean. A missed chain leaves a barrier too high, and a missed site too low. Searched twice as hard from another seed, 11 barriers under 2.8 eV moved by a mean of 7% (37% at worst). Higher ones are usually too high: 11 moved by a mean of 12% (39% at worst), mostly downwards. The RPA, at r²SCAN's structures, differed from 113 full shells' barriers by a mean of 4%, and VASP's r²SCAN from 14 barriers by 1%. In cells four times as large, 9 barriers at charge +1 moved by a mean of 1.4%, and 3 other saddles weren't found again. Real films have rarer and deeper traps, and other defects, than a few small cells do.", "film_alone": {"atoms_in_a_cell": {"Si": 40, "O": 80}, "density_g_per_cm3": 2.57, "r²SCAN_permittivity_at_Γ_as_a_median_of_three_cells": {"static": 4.32, "optical": 2.33}, "gap_at_Γ_eV": {"r²SCAN": 6.37, "r²SCAN+rVV10": 6.26, "PBEsol": 5.62, "HSE06": 7.54, "DD-PBE0": 10.23}}, "definitions": "A cell's barrier is the highest top on the lowest chain of hops found that takes the guest from its lowest site to a site at least 10 Å away, and counts from the lowest site. The search, in r²SCAN, pulled the guest from the low sites in many directions, ran elastic bands between some of them, converged the saddles that mattered, and relaxed to both sides of each. The other methods were run only at the first site and r²SCAN's one or two highest tops, so they can miss their own highest. It's that atom's own barrier, with no field and no other defect. The charge is the whole cell's, and the barrier has no correction for its images. The film's strain energy is that of its atoms as they stand, with the guest taken away, over the untouched film. Its lasting change compares the last site with the first, each emptied and relaxed. Two of the film's atoms count as bonded up to 0.33 Å over their covalent radii's sum, unless both are Si, Ge, B or P and they share two or more N, O or C neighbours. A bond is listed as broken or made only if their distance also changes by over 0.5 Å, and a metal's contacts with metals, Si or Ge aren't listed.", "this_charge's_mean_energy_over_the_stablest_at_mid-gap_eV": {"r²SCAN": 0.0, "HSE06": 0.0}, "mean_barrier_eV": {"r²SCAN": 0.95, "r²SCAN+rVV10": 0.96, "PBEsol": 0.92, "HSE06": 0.93, "DD-PBE0": 0.9}, "methods_spread_percent_of_r²SCAN's": 6, "methods_agree_on_the_cells'_order": true, "rates": {"about": "log₁₀ of the rate a second of such a move, from each method's mean barrier, with an assumed prefactor of 10¹³ a second, no field, and the film and the charge unchanged. An error of 0.2 eV is 1.5 powers of ten at 400 °C.", "100 °C": {"r²SCAN": 0.2, "r²SCAN+rVV10": 0.0, "PBEsol": 0.6, "HSE06": 0.4, "DD-PBE0": 0.8, "r²SCAN's_slowest_and_fastest_cells": [-3.5, 3.8]}, "400 °C": {"r²SCAN": 5.9, "r²SCAN+rVV10": 5.8, "PBEsol": 6.1, "HSE06": 6.0, "DD-PBE0": 6.3, "r²SCAN's_slowest_and_fastest_cells": [3.9, 7.9]}}, "by_cell": {"cell 1": {"search": "156 pulls and 7 bands met 27 sites and 6 converged saddles, in 2,939 force calls, until nothing was left to try.", "barrier_eV": {"r²SCAN": 0.68, "r²SCAN+rVV10": 0.69, "PBEsol": 0.66, "HSE06": 0.66, "DD-PBE0": 0.65}, "r²SCAN": {"lowest_site": {"film's_bonds_changed": "none", "neighbours_Å": "O 2.45, O 2.48, O 2.49, O 2.55, O 2.55, O 2.67", "guest's_Bader_charge_e": 0.91, "cell's_moment_μB": 0, "film's_strain_energy_eV": 0.39, "atoms_within_3.6_Å_of_the_guest_xyz": "O -1.74 -1.64 0.54; O 1.24 -2.10 -0.47; O -0.63 1.43 1.95; O 2.41 0.64 0.50; O -0.30 -0.60 -2.46; O 1.34 1.17 -1.99; O 0.30 -2.17 1.95; Si 2.69 0.89 -1.12; Si -1.31 -1.97 2.07; Si 0.52 0.56 -3.28; Si 1.06 -3.10 0.84; O -2.75 -1.10 -1.76; Si -3.15 -1.42 -0.24; Si -0.91 3.00 1.50; O -1.96 2.90 0.27; O -1.68 -0.72 3.01; Si 2.39 -2.02 -1.62; O 3.14 -0.58 -1.64"}, "highest_top": {"distance_from_the_lowest_site_Å": 7.5, "film's_bonds_changed_since_then": "none", "neighbours_Å": "O 2.12, O 2.16, O 2.37, O 2.62", "guest's_Bader_charge_e": 0.9, "cell's_moment_μB": 0, "film's_strain_energy_eV": 0.56, "atoms_within_3.6_Å_of_the_guest_xyz": "O 0.44 2.04 -0.32; O -0.73 -1.69 1.12; O 0.94 -1.04 -1.91; O -2.30 0.34 1.21; Si -1.85 -0.98 2.06; Si -0.83 -2.88 -0.02; O 2.65 -1.43 0.05; Si -0.33 2.51 -1.71; Si 1.84 -2.17 -1.13; O 0.29 1.43 -2.77; O -1.74 -2.30 -1.22; O 0.70 -3.12 -0.49; Si 1.31 0.18 -2.95; Si 1.76 2.74 0.34; O -1.93 2.32 -1.62; O 2.77 1.70 1.09"}, "hops": [{"top_eV": 0.64, "neighbours_at_the_top_Å": "O 2.26, O 2.38, O 2.57, O 2.74, O 2.74", "next_site_eV": 0.02, "neighbours_there_Å": "O 2.37, O 2.42, O 2.53, O 2.70, O 2.70", "guest_moves_Å": 6.5, "film's_largest_move_Å": 0.2, "lesser_sites_passed": 1}, {"top_eV": 0.68, "neighbours_at_the_top_Å": "O 2.12, O 2.16, O 2.37, O 2.62", "next_site_eV": 0.22, "neighbours_there_Å": "O 2.30, O 2.35, O 2.38, O 2.49, O 2.67, O 2.78", "guest_moves_Å": 3.9, "film's_largest_move_Å": 0.2}, {"top_eV": 0.52, "neighbours_at_the_top_Å": "O 2.32, O 2.41, O 2.42, O 2.47, O 2.53, O 2.59", "next_site_eV": 0.03, "neighbours_there_Å": "O 2.22, O 2.34, O 2.40, O 2.46, O 2.60, O 2.63, O 2.71", "guest_moves_Å": 3.2, "film's_largest_move_Å": 0.2}], "film's_bonds_changed_at_the_end": "none", "lasting_change_in_the_film_eV": 0.0}}, "cell 2": {"search": "169 pulls and 9 bands met 22 sites and 9 converged saddles, in 3,679 force calls, until nothing was left to try.", "barrier_eV": {"r²SCAN": 1.22, "r²SCAN+rVV10": 1.23, "PBEsol": 1.18, "HSE06": 1.19, "DD-PBE0": 1.15}, "r²SCAN": {"lowest_site": {"film's_bonds_changed": "none", "neighbours_Å": "O 2.35, O 2.44, O 2.45, O 2.47, O 2.47, O 2.64", "guest's_Bader_charge_e": 0.91, "cell's_moment_μB": 0, "film's_strain_energy_eV": 0.38, "atoms_within_3.6_Å_of_the_guest_xyz": "O -1.64 -1.51 0.76; O -2.27 0.33 -0.80; O -0.28 0.30 2.42; O 2.02 -0.17 1.40; O 0.50 0.41 -2.38; O 0.37 2.49 -0.80; Si 1.29 0.48 2.69; Si -2.91 -1.02 -0.14; Si 1.01 1.98 -2.23; O 3.10 -0.40 -0.91; O 0.55 -2.29 -2.33; Si 0.12 -0.98 -3.19; Si 3.29 -0.89 0.64"}, "highest_top": {"distance_from_the_lowest_site_Å": 5.9, "film's_bonds_changed_since_then": "none", "neighbours_Å": "O 2.11, O 2.24, O 2.25, O 2.48, O 2.77", "guest's_Bader_charge_e": 0.9, "cell's_moment_μB": 0, "film's_strain_energy_eV": 0.8, "atoms_within_3.6_Å_of_the_guest_xyz": "O 0.04 0.21 2.10; O 0.16 -1.45 -1.70; O 1.11 0.97 -1.70; O -1.32 -1.79 1.09; Si 0.22 -0.06 -2.61; O 0.38 2.57 0.95; Si -1.05 -0.97 2.48; Si 0.07 1.83 2.37; O -1.28 0.50 -2.72; O -3.10 -1.10 -0.60; Si -2.65 -2.36 0.30; Si 2.53 1.80 -1.75; Si 0.88 -2.95 -1.84"}, "hops": [{"top_eV": 1.22, "neighbours_at_the_top_Å": "O 2.11, O 2.24, O 2.25, O 2.48, O 2.77", "next_site_eV": 0.39, "neighbours_there_Å": "O 2.24, O 2.36, O 2.46, O 2.49, O 2.57, O 2.70, O 2.81", "guest_moves_Å": 7.1, "film's_largest_move_Å": 0.2, "lesser_sites_passed": 1}, {"top_eV": 0.99, "neighbours_at_the_top_Å": "O 2.12, O 2.13, O 2.33, O 2.58", "next_site_eV": 0.28, "neighbours_there_Å": "O 2.34, O 2.37, O 2.40, O 2.44, O 2.45, O 2.50", "guest_moves_Å": 2.9, "film's_largest_move_Å": 0.3}, {"top_eV": 0.69, "neighbours_at_the_top_Å": "O 2.26, O 2.36, O 2.42, O 2.52", "next_site_eV": 0.4, "neighbours_there_Å": "O 2.46, O 2.56, O 2.72, O 2.86", "guest_moves_Å": 3.3, "film's_largest_move_Å": 0.1}], "film's_bonds_changed_at_the_end": "none", "lasting_change_in_the_film_eV": 0.0}}}, "run_times": ["further relaxations at one charge, in r²SCAN at the searches' cutoff, in our DFT code, 2 runs (121 atoms): 578 to 713 s each on 8 vCPUs (AMD EPYC, Intel Xeon).", "a stretch of the search for hops, in r²SCAN at the searches' cutoff, in our DFT code, 3 runs (121 atoms): 1,191 to 7,278 s each on 16 vCPUs (AMD EPYC, AMD EPYC 9755, Intel Xeon).", "single points in r²SCAN, with the search for lower states, in our DFT code, 4 runs (120 to 121 atoms): 117 to 818 s each on 8 vCPUs (AMD EPYC, Intel Xeon).", "single points in r²SCAN, then r²SCAN+rVV10, then PBEsol, with the search for lower states, in our DFT code, 5 runs (121 atoms): 84 to 230 s each on 8 vCPUs (Intel Xeon).", "single points in HSE06, then DD-PBE0, with the search for lower states, in our DFT code, 3 runs (121 atoms): 138 to 328 s each on 16 vCPUs (AMD EPYC, AMD EPYC 9755).", "single points in HSE06, then DD-PBE0, with the search for lower states, in our DFT code, 2 runs (121 atoms): 14 s each on one H100.", "relaxations of the film with the guest taken out, in r²SCAN at the searches' cutoff, in our DFT code, 2 runs (120 atoms): 141 to 149 s each on 4 vCPUs (Intel Xeon)."]}